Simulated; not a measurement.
{"formula": "AgCu2TaSe4", "space_group": "P-42m", "property": "surface energy and band edges", "of": {"face": "(0 0 1)", "termination": "half a plane of Ag, with 2 Se at 1.66 Å beneath it as cut"}, "method": {"name": "r²SCAN+rVV10 on a slab, with HSE06 for the band edges that are marked so", "program": "dft", "known_error": "In our tests on ten faces, ionisation energies were on average 0.4 eV off in HSE06 and 0.8 in r²SCAN, and up to 1.1 and 1.7 too low (MgO), and seven faces' affinities 0.3 and 0.4 eV off on average, and up to 0.9 and 1.2; the surface energy is untested."}, "notes": ["The band edges are the crystal's own, and leave out the face's states in the gap.", "The cut leaves half of one plane on each side, and a face that ends in a whole plane can have very different values.", "The cut breaks 6.3 Ag–Se (2.63 Å) bonds per nm², besides 3.1 Ag–Ta (3.03 Å) contacts, for the two new faces together.", "The slab is bare and stoichiometric. A learned potential (PET-OMat) chose its cut and starting positions, from which r²SCAN+rVV10 relaxed it, with its middle held. A reconstruction may have been missed.", "The values leave out spin–orbit coupling.", "The remaining notes are on the crystal's structure and ground state.", "r²SCAN+rVV10 puts Cu's and Ag's filled d levels too high, so such a compound's gap is typically 0.6 to 1.1 eV too narrow, and can close."], "structure": {"cell": {"a": 5.651, "c": 6.056}, "sites": [["Ag", "1a", 0, 0, 0], ["Cu", "2f", 0.5, 0, 0.5], ["Ta", "1c", 0, 0, 0.5], ["Se", "4n", 0.2555, 0.2555, 0.2748]], "relaxed_in": "r²SCAN+rVV10", "starting_structure": "a calculated one, made by putting other elements into a structure from the Materials Project or the Crystallography Open Database and relaxing it with the learned potential PET-OMat", "slab": {"atoms": 64, "thickness_A": 24.2, "surface_cell": {"a": 7.99, "b": 7.99, "gamma": 90.0}}}, "values": {"surface_energy_J_per_m2": 0.5, "ionisation_energy_eV": 4.36, "electron_affinity_eV": 2.68, "ionisation_energy_hse06_eV": 4.69, "electron_affinity_hse06_eV": 2.36, "gap_at_face_eV": 1.41, "empty_surface_states_below_conduction_bottom_eV": 0.28, "tensile_surface_stress_averaged_over_directions_N_per_m": 0.0, "outer_atoms_move_out_from_slab_middle_A": {"Ag": -0.2}}, "ground_state": {"method": "r²SCAN+rVV10", "program": "dft", "energy_above_hull_meV_per_atom": 0, "magnetic_order": "none"}, "run_times": {"this_property": ["The learned potential PET-OMat, first guess at the structure, which DFT may not use (8 atoms): 8 s on 4 vCPUs (AMD EPYC).", "The learned potential PET-OMat, screening and relaxations of candidate slabs, 3 runs (at most 128 atoms): from 45 s (1 face) to 6.0 min (12 faces) on 16 vCPUs, summing to 7.7 min.", "r²SCAN+rVV10 relaxation in a fixed cell, 6 runs (cell with vacuum): from 29 s (48 atoms, 4 k-points, 6 steps) to 1.8 min (48 atoms, 4 k-points, 13 steps) on 16 vCPUs (AMD EPYC), summing to 5.5 min.", "r²SCAN+rVV10 single point, 8 runs (cell with vacuum): from 14 s (48 atoms, 4 k-points) to 71 s (80 atoms, 6 k-points) on 16 vCPUs (AMD EPYC), summing to 4.1 min.", "r²SCAN+rVV10 single point, 4 runs: from 15 s (16 atoms, 36 k-points) to 36 s (48 atoms, 4 k-points, cell with vacuum) on 4 vCPUs (AMD EPYC), summing to 88 s.", "r²SCAN+rVV10 single point with band energies, 3 runs (cell with vacuum): from 62 s (64 atoms, 9 k-points, bands at 10 k-points) to 2.4 min (80 atoms, 6 k-points, bands at 14 k-points) on 16 vCPUs (AMD EPYC), summing to 4.6 min.", "r²SCAN+rVV10 single point with band energies, 2 runs (8 atoms, bands at 1 k-point): 6 s (32 k-points) and 8 s (54 k-points) on 4 vCPUs (AMD EPYC).", "HSE06 single point with band energies (8 atoms, 54 k-points, bands at 8 k-points): 18 s on 16 vCPUs (AMD EPYC).", "HSE06 single point, 3 runs (48 atoms, 4 k-points, cell with vacuum): 1.8 to 3.3 min each on 16 vCPUs (AMD EPYC), summing to 7.1 min.", "Together these used 7.9 vCPU-hours.", "These runs were for 3 cuts of its faces together."]}}